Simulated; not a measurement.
{"material": "KNbO₃/Ba₀.₅Pb₀.₅Sn₀.₂₅Ti₀.₇₅O₃ on PbTiO₃(001)", "family": "junctions of perovskite oxides", "design": {"substrate": "PbTiO3", "face": "001", "first": "KNbO3", "second": "Ba0.5Pb0.5Sn0.25Ti0.75O3"}, "junction": "KNbO₃/Ba₀.₅Pb₀.₅Sn₀.₂₅Ti₀.₇₅O₃ on PbTiO₃(001)", "structure": "perovskite", "substrate": "PbTiO₃", "face": "(001)", "method": {"program": "dft", "version": "0.2.0 for most permittivities and relaxations of superlattices", "settings": "PAW at 520 eV. Each layer is relaxed in r²SCAN as a strained bulk crystal. Its band edges are those of a dielectric-dependent hybrid, which is PBE0 with its share of exact exchange set once to the inverse of the layer's electronic permittivity in r²SCAN. r²SCAN adds the shifts from a finer k-mesh and from spin–orbit coupling. The potentials at the atoms of an r²SCAN superlattice line up the two layers, whose middles are held while the interfaces relax, and the barriers are the mean of its two interfaces'."}, "check_against_measurements": {"summary": "The barrier for holes was compared with five measured junctions (Schafranek et al., 2011; Treske et al., 2015; Baniecki et al., 2017; Kim et al., 2019; Hoffmann et al., 2026), which are too few for a verdict. Two of the five are photoemission values that their authors think 0.3 and 0.4 eV too small, and two more junctions were left out since laboratories disagree. Its mean error was 0.58 eV in a value, more than the measured values' mean size of 0.34 eV, and 0.43 eV in a change between two junctions, which beats predicting no change (0.73 eV) only through one of the five. Two barriers calculated as 1.1 eV were measured as 0.16 and 0.30 eV, and one calculated as −0.54 eV as 0.15 eV. HSE06, which hadn't been chosen beforehand, did better on the same five, with 0.37 eV in a value and 0.16 eV in a change. The barrier for electrons did worse than predicting no change, with a mean error of 1.2 eV on six junctions, whose values were derived from valence offsets and gaps, or from tunnelling fits that their authors call underestimates (Kim et al., 2017 and 2019; Cho et al., 2021). Alloys and the gaps are unchecked.", "properties": {"barrier for holes": {"bar": "missed, with too few cases, an error in a change of 0.43 eV, against a bar of 0.35 and 0.73 for predicting no change, and an error in a value of 0.58 eV, against a bar of 0.17", "least_change_taken_as_resolved": "0.75 eV"}}, "failed": {"barrier for electrons": "an error in a change of 0.83 eV, against a bar of 0.13 and 0.27 for predicting no change"}}, "warnings": "An alloy is one small ordered cell, the interfaces are undoped, and the atoms don't vibrate. Whether a layer could be grown, or would relax its strain, separate or take another structure, is untested. Each bulk layer keeps a centre of inversion, so a ferroelectric is calculated unpolarised. The superlattice's free planes can polarise. In five junctions with a titanate, barring their moves in the plane changed the r²SCAN line-up by up to 0.05 eV. Relaxed in the DFT code's r²SCAN, eleven alloys' lattice constants lay from 0.1% below to 0.8% above the interpolated ones, so an alloy's strains can be out by that much. Two B cations in equal amounts are in rock-salt order, whose gap may be far from a random alloy's. The layers share an AO plane at one interface and a BO₂ plane at the other, and the barriers are the mean of the two. Those planes leave no charge even where the cations' valences differ, so any electron gas is left out.", "definitions": "The barrier for electrons is the second layer's conduction edge less the first's, and that for holes is the first's valence edge less the second's. Of the four methods, the last is the result, and the only one that the check against measurements speaks of. The substrate only sets the lattice in the plane. Strain is positive under tension, against a lattice that in an alloy is interpolated linearly between calculated ones.", "barriers_from_the_first_layer_into_the_second_eV": {"r²SCAN": {"electrons": 0.348, "holes": -0.392}, "HSE06": {"electrons": 0.536, "holes": -0.644}, "dielectric-dependent hybrid": {"electrons": 0.447, "holes": -0.625}, "that hybrid with spin–orbit coupling": {"electrons": 0.467, "holes": -0.628}}, "calculated_alignment": "staggered (type II)", "layers": [{"material": "KNbO₃", "is_an_ordered_model_of_an_alloy": false, "strains_along_the_cell_vectors_in_the_plane_percent": [-1.56, -1.56], "principal_strains_in_the_plane_percent": [-1.56, -1.56], "strain_along_the_growth_percent": 0.61, "mean_bonds_A": {"Nb–O": 1.982}, "mean_B_O_B_angles_degrees": {"in the plane": 179.9, "across the plane": 180.0}, "electronic_permittivity_r2scan": 5.66, "share_of_exact_exchange": 0.177, "orbitals_of_the_edges_r2scan": {"valence": {"O 2p": 1.0}, "conduction": {"Nb 4d": 1.0}}, "gap_eV": {"r²SCAN": 1.987, "HSE06": 2.875, "dielectric-dependent hybrid": 3.002, "that hybrid with spin–orbit coupling": 2.958}, "structure_before_relaxing_A": {"symbols": ["O", "O", "O", "O", "O", "O", "O", "O", "O", "O", "O", "O", "Nb", "Nb", "Nb", "Nb", "K", "K", "K", "K"], "cell": [[5.564, 0.0, 0.0], [0.0, 5.564, 0.0], [0.0, 0.0, 8.067603]], "positions": [[1.2519, 1.5301, -0.201719], [4.0339, 1.2519, 0.201719], [1.5301, 4.3121, -0.201719], [4.3121, 4.0339, 0.201719], [0.27816, 0.0, 2.016901], [2.50384, 2.782, 2.016901], [1.2519, 1.5301, 4.23552], [4.0339, 1.2519, 3.832083], [1.5301, 4.3121, 4.23552], [4.3121, 4.0339, 3.832083], [-0.27816, 0.0, 6.050702], [3.06016, 2.782, 6.050702], [0.0, 0.0, 0.0], [2.782, 2.782, 0.0], [0.0, 0.0, 4.033801], [2.782, 2.782, 4.033801], [2.782, 0.0, 2.016901], [0.0, 2.782, 2.016901], [2.782, 0.0, 6.050702], [0.0, 2.782, 6.050702]]}, "structure_after_relaxing_A": {"symbols": ["O", "O", "O", "O", "O", "O", "O", "O", "O", "O", "O", "O", "Nb", "Nb", "Nb", "Nb", "K", "K", "K", "K"], "cell": [[5.564, 0.0, 0.0], [0.0, 5.564, 0.0], [0.0, 0.0, 8.040799]], "positions": [[1.389598, 1.392387, 8.040045], [4.171598, 1.389613, 0.000753], [1.392402, 4.174387, 8.040045], [4.174402, 4.171613, 0.000753], [0.000796, 0.0001, 2.0102], [2.781204, 2.7821, 2.0102], [1.389598, 1.392387, 4.021153], [4.171598, 1.389613, 4.019646], [1.392402, 4.174387, 4.021153], [4.174402, 4.171613, 4.019646], [5.563204, -0.0001, 6.030599], [2.782796, 2.7819, 6.030599], [-0.0, -0.0, 0.0], [2.782, 2.782, 0.0], [-0.0, -0.0, 4.020399], [2.782, 2.782, 4.020399], [2.781957, -0.0001, 2.0102], [4.3e-05, 2.7819, 2.0102], [2.782043, 0.0001, 6.030599], [-4.3e-05, 2.7821, 6.030599]]}}, {"material": "Ba₀.₅Pb₀.₅Sn₀.₂₅Ti₀.₇₅O₃", "is_an_ordered_model_of_an_alloy": true, "strains_along_the_cell_vectors_in_the_plane_percent": [-1.61, -1.61], "principal_strains_in_the_plane_percent": [-1.61, -1.61], "strain_along_the_growth_percent": 1.4, "mean_bonds_A": {"Sn–O": 2.041, "Ti–O": 1.969}, "mean_B_O_B_angles_degrees": {"in the plane": 179.3, "across the plane": 179.8}, "electronic_permittivity_r2scan": 6.06, "share_of_exact_exchange": 0.165, "orbitals_of_the_edges_r2scan": {"valence": {"O 2p": 0.739, "Pb 6s": 0.256}, "conduction": {"Ti 3d": 0.999}}, "gap_eV": {"r²SCAN": 1.943, "HSE06": 2.768, "dielectric-dependent hybrid": 2.824, "that hybrid with spin–orbit coupling": 2.797}, "structure_before_relaxing_A": {"symbols": ["O", "O", "O", "O", "O", "O", "O", "O", "O", "O", "O", "O", "Sn", "Ti", "Ti", "Ti", "Ba", "Pb", "Ba", "Pb"], "cell": [[5.564, 0.0, 0.0], [0.0, 5.564, 0.0], [0.0, 0.0, 8.07522]], "positions": [[1.2519, 1.5301, -0.20189], [4.0339, 1.2519, 0.20189], [1.5301, 4.3121, -0.20189], [4.3121, 4.0339, 0.20189], [0.278187, 0.0, 2.018805], [2.503813, 2.782, 2.018805], [1.2519, 1.5301, 4.2395], [4.0339, 1.2519, 3.83572], [1.5301, 4.3121, 4.2395], [4.3121, 4.0339, 3.83572], [-0.278187, 0.0, 6.056415], [3.060187, 2.782, 6.056415], [0.0, 0.0, 0.0], [2.782, 2.782, 0.0], [0.0, 0.0, 4.03761], [2.782, 2.782, 4.03761], [2.782, 0.0, 2.018805], [0.0, 2.782, 2.018805], [2.782, 0.0, 6.056415], [0.0, 2.782, 6.056415]]}, "structure_after_relaxing_A": {"symbols": ["O", "O", "O", "O", "O", "O", "O", "O", "O", "O", "O", "O", "Sn", "Ti", "Ti", "Ti", "Ba", "Pb", "Ba", "Pb"], "cell": [[5.564, 0.0, 0.0], [0.0, 5.564, 0.0], [0.000582, 0.000208, 8.108622]], "positions": [[1.418675, 1.435023, 8.10783], [4.134124, 1.42325, 0.000961], [1.430459, 4.140958, 8.107661], [4.145907, 4.129185, 0.000792], [0.002076, 0.000193, 2.087354], [2.776846, 2.782165, 2.05753], [1.381353, 1.400144, 4.055192], [4.185384, 1.402292, 4.0533], [1.379199, 4.161916, 4.055323], [4.183229, 4.164064, 4.05343], [5.562507, 1.5e-05, 6.021268], [2.787736, 2.782044, 6.051092], [0.0, 0.0, 0.0], [2.782, 2.782, 0.0], [0.000291, 0.000104, 4.054311], [2.782291, 2.782104, 4.054311], [2.783453, 4.1e-05, 2.049065], [0.007917, 2.781703, 2.094312], [2.78113, 0.000167, 6.059558], [-0.007334, 2.782505, 6.014311]]}}], "superlattice": {"thicknesses_A": {"Ba₀.₅Pb₀.₅Sn₀.₂₅Ti₀.₇₅O₃": 22.3, "KNbO₃": 26.1}, "atoms_held": [1, 3, 6, 8, 11, 14, 17, 20, 23, 26, 29, 31, 34, 36, 39, 42, 45, 48, 51, 53, 56, 59, 63, 66, 70, 73, 76, 79, 82, 85, 89, 92, 95, 98, 102, 105, 108, 111, 115, 118], "structure_before_relaxing_A": {"symbols": ["O", "O", "O", "O", "O", "O", "O", "O", "O", "O", "O", "O", "O", "O", "O", "O", "O", "O", "O", "O", "O", "O", "O", "O", "O", "O", "O", "O", "O", "O", "O", "O", "O", "Sn", "Sn", "Sn", "Ti", "Ti", "Ti", "Ti", "Ti", "Ti", "Ti", "Ti", "Ba", "Ba", "Ba", "Pb", "Pb", "Pb", "Ba", "Ba", "Pb", "Pb", "Pb", "O", "O", "O", "O", "O", "O", "O", "O", "O", "O", "O", "O", "O", "O", "O", "O", "O", "O", "O", "O", "O", "O", "O", "O", "O", "O", "O", "O", "O", "O", "O", "O", "O", "O", "O", "O", "O", "O", "O", "Nb", "Nb", "Nb", "Nb", "Nb", "Nb", "Nb", "Nb", "Nb", "Nb", "Nb", "Nb", "Nb", "K", "K", "K", "K", "K", "K", "K", "K", "K", "K", "K", "K", "K"], "cell": [[5.564, 0.0, 0.0], [0.0, 5.564, 0.0], [0.001601, 0.000572, 48.431307]], "positions": [[1.419693, 1.435387, 48.430515], [1.418675, 1.435023, 8.10783], [1.419257, 1.435231, 16.216452], [4.134706, 1.423458, 8.109583], [4.135288, 1.423666, 16.218205], [1.431477, 4.141322, 48.430346], [1.430459, 4.140958, 8.107661], [1.431041, 4.141166, 16.216283], [4.146489, 4.129393, 8.109414], [4.147071, 4.129601, 16.218036], [0.002076, 0.000193, 2.087354], [0.002658, 0.000401, 10.195976], [0.00324, 0.000609, 18.304598], [2.776846, 2.782165, 2.05753], [2.777428, 2.782373, 10.166152], [2.77801, 2.782581, 18.274774], [1.381353, 1.400144, 4.055192], [1.381935, 1.400352, 12.163814], [1.382517, 1.40056, 20.272436], [4.185384, 1.402292, 4.0533], [4.185966, 1.4025, 12.161922], [4.186548, 1.402708, 20.270544], [1.379199, 4.161916, 4.055323], [1.379781, 4.162124, 12.163945], [1.380363, 4.162332, 20.272567], [4.183229, 4.164064, 4.05343], [4.183811, 4.164272, 12.162052], [4.184393, 4.16448, 20.270674], [5.562507, 5.564015, 6.021268], [5.563089, 0.000223, 14.12989], [2.787736, 2.782044, 6.051092], [2.788318, 2.782252, 14.159714], [2.7889, 2.78246, 22.268336], [-0.0, -0.0, -0.0], [0.000582, 0.000208, 8.108622], [0.001164, 0.000416, 16.217244], [2.782582, 2.782208, 8.108622], [2.783164, 2.782416, 16.217244], [0.000291, 0.000104, 4.054311], [0.000873, 0.000312, 12.162933], [0.001455, 0.00052, 20.271555], [2.782291, 2.782104, 4.054311], [2.782873, 2.782312, 12.162933], [2.783455, 2.78252, 20.271555], [2.783453, 4.1e-05, 2.049065], [2.784035, 0.000249, 10.157687], [2.784617, 0.000457, 18.266309], [0.007917, 2.781703, 2.094312], [0.008499, 2.781911, 10.202934], [0.009081, 2.782119, 18.311556], [2.78113, 0.000167, 6.059558], [2.781712, 0.000375, 14.16818], [5.556666, 2.782505, 6.014311], [5.557248, 2.782713, 14.122933], [5.55783, 2.782921, 22.231555], [1.391198, 1.392959, 24.308156], [1.391198, 1.392959, 32.348955], [1.391198, 1.392959, 40.389754], [4.173199, 1.390185, 24.309663], [4.173198, 1.390185, 32.350462], [4.173199, 1.390185, 40.391261], [4.171598, 1.389613, 0.000753], [1.394002, 4.174959, 24.308156], [1.394002, 4.174959, 32.348955], [1.394002, 4.174959, 40.389754], [4.176002, 4.172185, 24.309663], [4.176002, 4.172185, 32.350462], [4.176002, 4.172185, 40.391261], [4.174402, 4.171613, 0.000753], [0.002397, 0.000672, 26.31911], [0.002397, 0.000672, 34.359909], [0.002397, 0.000672, 42.400708], [2.782804, 2.782672, 26.31911], [2.782804, 2.782672, 34.359909], [2.782804, 2.782672, 42.400708], [1.391198, 1.392959, 28.330063], [1.391198, 1.392959, 36.370862], [1.391198, 1.392959, 44.411661], [4.173199, 1.390185, 28.328556], [4.173198, 1.390185, 36.369355], [4.173199, 1.390185, 44.410154], [1.394002, 4.174959, 28.330063], [1.394002, 4.174959, 36.370862], [1.394002, 4.174959, 44.411661], [4.176002, 4.172185, 28.328556], [4.176002, 4.172185, 36.369355], [4.176002, 4.172185, 44.410154], [0.000804, 0.000472, 22.29871], [5.564804, 0.000472, 30.339509], [5.564804, 0.000472, 38.380308], [5.564804, 5.564472, 46.421107], [2.784396, 2.782472, 30.339509], [2.784396, 2.782472, 38.380308], [2.784396, 2.782472, 46.421107], [0.001601, 0.000572, 24.30891], [0.001601, 0.000572, 32.349709], [0.001601, 0.000572, 40.390508], [2.7836, 2.782572, 24.30891], [2.7836, 2.782572, 32.349709], [2.7836, 2.782572, 40.390508], [2.782, 2.782, 0.0], [0.001601, 0.000572, 28.329309], [0.001601, 0.000572, 36.370108], [0.001601, 0.000572, 44.410907], [2.7836, 2.782572, 28.329309], [2.7836, 2.782572, 36.370108], [2.7836, 2.782572, 44.410907], [2.783557, 0.000472, 26.31911], [2.783557, 0.000472, 34.359909], [2.783557, 5.564472, 42.400708], [0.001644, 2.782472, 26.31911], [0.001644, 2.782472, 34.359909], [0.001644, 2.782472, 42.400708], [2.783643, 0.000672, 22.29871], [2.783643, 0.000672, 30.339509], [2.783643, 0.000672, 38.380308], [2.783643, 0.000672, 46.421107], [0.001557, 2.782672, 30.339509], [0.001557, 2.782672, 38.380308], [0.001557, 2.782672, 46.421107]]}, "structure_after_relaxing_A": {"symbols": ["O", "O", "O", "O", "O", "O", "O", "O", "O", "O", "O", "O", "O", "O", "O", "O", "O", "O", "O", "O", "O", "O", "O", "O", "O", "O", "O", "O", "O", "O", "O", "O", "O", "Sn", "Sn", "Sn", "Ti", "Ti", "Ti", "Ti", "Ti", "Ti", "Ti", "Ti", "Ba", "Ba", "Ba", "Pb", "Pb", "Pb", "Ba", "Ba", "Pb", "Pb", "Pb", "O", "O", "O", "O", "O", "O", "O", "O", "O", "O", "O", "O", "O", "O", "O", "O", "O", "O", "O", "O", "O", "O", "O", "O", "O", "O", "O", "O", "O", "O", "O", "O", "O", "O", "O", "O", "O", "O", "O", "Nb", "Nb", "Nb", "Nb", "Nb", "Nb", "Nb", "Nb", "Nb", "Nb", "Nb", "Nb", "Nb", "K", "K", "K", "K", "K", "K", "K", "K", "K", "K", "K", "K", "K"], "cell": [[5.564, 0.0, 0.0], [0.0, 5.564, 0.0], [0.001601, 0.000572, 48.431307]], "positions": [[1.415289, 1.417834, 48.507906], [1.418675, 1.435023, 8.10783], [1.424866, 1.435535, 16.208784], [4.134706, 1.423458, 8.109583], [4.131795, 1.426439, 16.21046], [1.419949, 4.15272, 48.506199], [1.430459, 4.140958, 8.107661], [1.434338, 4.138658, 16.208924], [4.146489, 4.129393, 8.109414], [4.141145, 4.129295, 16.209656], [-1.9e-05, 0.000518, 2.121078], [0.002658, 0.000401, 10.195976], [0.001854, 0.00077, 18.307334], [2.783673, 2.782336, 2.120132], [2.777428, 2.782373, 10.166152], [2.7805, 2.782523, 18.290613], [1.380383, 1.402018, 4.084632], [1.381935, 1.400352, 12.163814], [1.368609, 1.421243, 20.276362], [4.189168, 1.404282, 4.083417], [4.185966, 1.4025, 12.161922], [4.197375, 1.422485, 20.275776], [1.378213, 4.160622, 4.084524], [1.379781, 4.162124, 12.163945], [1.367699, 4.14277, 20.276455], [4.186983, 4.16272, 4.083516], [4.183811, 4.164272, 12.162052], [4.196199, 4.143601, 20.275791], [5.562785, 5.564231, 6.037502], [5.563089, 0.000223, 14.12989], [2.786885, 2.782229, 6.082436], [2.788318, 2.782252, 14.159714], [2.784872, 2.78257, 22.302397], [-9.9e-05, 0.000321, 0.008456], [0.000582, 0.000208, 8.108622], [0.000876, 0.00045, 16.234782], [2.782582, 2.782208, 8.108622], [2.782673, 2.782444, 16.160905], [-0.003354, 1.2e-05, 4.071571], [0.000873, 0.000312, 12.162933], [0.00219, 0.000536, 20.341307], [2.776479, 2.782067, 4.072372], [2.782873, 2.782312, 12.162933], [2.784165, 2.782633, 20.193099], [2.781427, 0.000241, 2.089959], [2.784035, 0.000249, 10.157687], [2.784028, 0.000474, 18.290007], [-0.005782, 2.782025, 2.193412], [0.008499, 2.781911, 10.202934], [0.004787, 2.781821, 18.316275], [2.781308, 0.000257, 6.073487], [2.781712, 0.000375, 14.16818], [5.556949, 2.782349, 6.050835], [5.557248, 2.782713, 14.122933], [5.562797, 2.78234, 22.052903], [1.389753, 1.394217, 24.287517], [1.391198, 1.392959, 32.348955], [1.396695, 1.396065, 40.384688], [4.178959, 1.395408, 24.287837], [4.173198, 1.390185, 32.350462], [4.169922, 1.395726, 40.385344], [4.146012, 1.413091, 0.076145], [1.389893, 4.170538, 24.287399], [1.394002, 4.174959, 32.348955], [1.397047, 4.169443, 40.38465], [4.178157, 4.169983, 24.287993], [4.176002, 4.172185, 32.350462], [4.170417, 4.168932, 40.385316], [4.150658, 4.146893, 0.07756], [0.001775, 4.6e-05, 26.286931], [0.002397, 0.000672, 34.359909], [0.001681, 0.000597, 42.374939], [2.783521, 2.782044, 26.33658], [2.782804, 2.782672, 34.359909], [2.78313, 2.782742, 42.399073], [1.387562, 1.386543, 28.32512], [1.391198, 1.392959, 36.370862], [1.395811, 1.394208, 44.395246], [4.178873, 1.385854, 28.324669], [4.173198, 1.390185, 36.369355], [4.17223, 1.394674, 44.394587], [1.388119, 4.178261, 28.325051], [1.394002, 4.174959, 36.370862], [1.395971, 4.171478, 44.395277], [4.179567, 4.177702, 28.324657], [4.176002, 4.172185, 36.369355], [4.17245, 4.170606, 44.394743], [0.000142, 0.00027, 22.265614], [5.565012, 0.0004, 30.334064], [5.564804, 0.000472, 38.380308], [5.564972, 5.564853, 46.36965], [2.784075, 2.782475, 30.353055], [2.784396, 2.782472, 38.380308], [2.783972, 2.782806, 46.42885], [-0.000341, -0.00096, 24.344486], [0.001601, 0.000572, 32.349709], [0.001152, 0.000829, 40.414505], [2.78154, 2.781081, 24.215293], [2.7836, 2.782572, 32.349709], [2.783231, 2.782826, 40.340842], [2.781533, 2.782353, -0.083595], [0.001745, 0.000231, 28.365544], [0.001601, 0.000572, 36.370108], [-0.000361, 0.000737, 44.449656], [2.783795, 2.78224, 28.278289], [2.7836, 2.782572, 36.370108], [2.781728, 2.782753, 44.327108], [2.783212, 1.7e-05, 26.30852], [2.783557, 0.000472, 34.359909], [2.78316, 5.564727, 42.386227], [0.001268, 2.781916, 26.308497], [0.001644, 2.782472, 34.359909], [0.001084, 2.782702, 42.386808], [2.782875, 1e-05, 22.227957], [2.783564, 0.000377, 30.337751], [2.783643, 0.000672, 38.380308], [2.783149, 0.000792, 46.408253], [0.001625, 2.782385, 30.337631], [0.001557, 2.782672, 38.380308], [0.001353, 2.782807, 46.422113]]}}, "run_times": ["r²SCAN relaxation of a strained layer in the DFT code, 4 runs (20 atoms): 25 to 74 s each on 16 vCPUs (AMD EPYC, Intel Xeon).", "r²SCAN bands and permittivity of a strained layer in the DFT code, 2 runs (20 atoms): 86 to 181 s each on 16 vCPUs (AMD EPYC).", "r²SCAN, HSE06, dielectric-dependent hybrid and spin–orbit levels of a strained layer in the DFT code, 2 runs (20 atoms): 77 to 205 s each on 16 vCPUs (AMD EPYC).", "r²SCAN relaxation of the superlattice (120 atoms): 545 s on 16 vCPUs (Intel Xeon)."]}